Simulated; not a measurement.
{"formula": "BaPH", "space_group": "R3m", "property": "relaxed structure and formation energy", "method": {"name": "r²SCAN", "program": "dft", "known_error": "On compounds other than oxides and halides in our tests, it missed measured formation enthalpies by 0.06 eV per atom and volumes by 1.6% on average. Its competing phases and elements may have used any of our builds. Put on one zero, their energies agreed within 0.13 meV per atom in nine of ten, but about one magnetic run in fifty ended in another state."}, "notes": ["A learned potential took the relaxation's first steps, and DFT finished it. No distortion of lower symmetry was looked for, except any that an order of spins or orbitals brings, so the crystal may be unstable against one.", "The hull is built from a list of measured and predicted phases of these elements, in the same method. Most of those were relaxed by a learned potential and then loosely by DFT, which in a few left the potential's cell as it was.", "The formation energy leaves out zero-point energy, which matters with so much hydrogen.", "The formation energy is relative to bcc Ba, black P (measured enthalpies usually start from red P or else from white P, which lies higher) and H₂ molecules.", "Our list of phases has no other structure of this formula, so none was compared."], "structure": {"cell": {"a": 4.924, "c": 10.667}, "sites": [["Ba", "3a", 0, 0, 0], ["P", "3a", 0, 0, 0.4968], ["H", "3a", 0, 0, 0.3617]], "relaxed_in": "r²SCAN", "before_relaxation": {"source": "a calculated one from the Open Quantum Materials Database", "space_group": "R3m", "cell": {"a": 4.919, "c": 10.665}, "sites": [["Ba", "3a", 0, 0, 0], ["P", "3a", 0, 0, 0.4977], ["H", "3a", 0, 0, 0.3609]]}}, "values": {"formation_energy_eV_per_atom": -0.914, "energy_above_hull_meV_per_atom": 0, "cohesive_energy_eV_per_atom": 3.5, "band_gap_eV": 1.08, "gap_is_direct": false, "least_direct_gap_eV": 1.49, "density_g_per_cm3": 3.76, "volume_Å3_per_atom": 24.89, "magnetic_order": "none", "dimensions_of_bonding": 3, "is_polar": true, "nearest_neighbours_Å": {"P–H": 1.44, "Ba–H": 2.86}, "neighbours": {"Ba": "3 H at 2.86 Å and 6 P (3 at 3.34 and 3 at 3.37 Å)", "P": "1 H at 1.44 Å and 6 Ba (3 at 3.34 and 3 at 3.37 Å)", "H": "1 P at 1.44 Å and 3 Ba at 2.86 Å"}, "lowest_mixture_of_other_formulas": [{"formula": "Ba3P4", "space_group": "Fdd2", "share_of_atoms": 0.583, "formation_energy_eV_per_atom": -1.173, "structure_is_from": "the Materials Project"}, {"formula": "BaH2", "space_group": "Pnma", "share_of_atoms": 0.25, "formation_energy_eV_per_atom": -0.637, "structure_is_from": "the Materials Project"}, {"formula": "H2", "share_of_atoms": 0.167}], "energy_above_that_mixture_meV_per_atom": -70}, "notes_on_the_results": {"notes": ["Through its 3 H, Ba shares corners with 6 Ba (Ba–H–Ba 119°). That count leaves out P.", "The relaxed crystal is itself among the listed phases, one from OQMD.", "No moments survive from a start with parallel spins.", "The band gap is indirect, from Γ to the zone-boundary point k = (0, 0.5, 1). The least direct gap lies at the zone-boundary point k = (0, 0.5, 1). Here k is in the reciprocal axes of the conventional cell.", "At its size, the gap in r²SCAN is typically 20 to 40% too narrow, by our tests, and can be under half the real one."]}, "run_times": {"relaxation_and_ground_state": ["The learned potential PET-MAD, first guess at the structure, which DFT may not use (3 atoms): 11 s on 4 vCPUs (Intel Xeon).", "r²SCAN single point, 2 runs (3 atoms): 5 s (5×5×5 k-mesh, spin-polarised) and 5 s (8×8×8 k-mesh) on 4 vCPUs (AMD EPYC).", "r²SCAN relaxation (3 atoms, 5×5×5 k-mesh, 5 steps): 6 s on 4 vCPUs (AMD EPYC).", "r²SCAN single point with band energies, 3 runs (3 atoms, 5×5×5 k-mesh): from 3 s (bands at 20 k-points) to 5 s (bands at 101 k-points) on 4 vCPUs (AMD EPYC), summing to 11 s.", "Together these used 2.5 vCPU-minutes."]}}